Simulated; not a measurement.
{"formula": "Zr2FePd", "space_group": "P4/mmm", "property": "magnetic moments under pressure", "method": {"name": "r²SCAN, from cells of slightly less and more volume with the shape and atoms relaxed, at 0 K", "program": "dft", "known_error": "In our tests of r²SCAN on three strongly magnetic metals, the net moment's fall with pressure was within 12% of the measured one in two of them, but three times too small in YFe₂, and in 29 crystals whose d ln m/d ln V was 1 or more, another meta-GGA found no magnetic order in half, and typically differed by a factor of two in the rest."}, "notes": ["The remaining notes are on the crystal's structure and ground state.", "r²SCAN puts the magnetic metals Cr, Fe and Co too low in energy beside many of their compounds, so one that has been made can seem unstable, most of all where that element is among its competing phases.", "r²SCAN can give a metal moments that are too large, or that the real one lacks, and can choose the wrong order."], "structure": {"cell": {"a": 3.249, "c": 6.675}, "sites": [["Zr", "2g", 0, 0, 0.2345], ["Fe", "1c", 0.5, 0.5, 0], ["Pd", "1d", 0.5, 0.5, 0.5]], "relaxed_in": "r²SCAN", "starting_structure": "a calculated one from the Alexandria database"}, "values": {"log_moment_slope_with_log_volume": 2.02, "hydrostatic_bulk_modulus_GPa": 133}, "ground_state": {"method": "r²SCAN", "program": "dft", "energy_above_hull_meV_per_atom": 61, "magnetic_order": "antiferromagnetic"}, "notes_on_the_results": {"notes": ["With 2% less and more volume (steps of 0.02 in ln V), and the shape and atoms relaxed, in the same magnetic order, the pressure changes by +2.78 and −2.55 GPa, which is a bulk modulus of 133 GPa. Each 1% of volume changes a by 0.35% and c by 0.31%.", "The integral of the spin density's size, which is 0.83 μB per atom, changes by −4.00% when squeezed and by +4.07% when stretched, so d ln m/d ln V is 2.02."]}, "run_times": {"this_property": ["r²SCAN relaxation in a fixed cell, 5 runs (8 atoms, 676 k-points, spin-polarised): from 21 s (2 steps) to 35 s (3 steps) on 16 vCPUs (Intel Xeon), summing to 2.2 min."]}}